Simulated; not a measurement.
{"formula": "CsNdTa2O7", "space_group": "P4/mmm", "property": "electric field gradients and quadrupole couplings", "method": {"name": "r²SCAN", "program": "our DFT code", "known_error": "In our tests on 74 crystals, 83 quadrupole couplings of various elements lay typically 10% from the measured ones, and within 25% four times in five, though small ones can be far off."}, "notes": ["The gradients are for atoms at rest. Vzz is the tensor's principal value of largest size. A coupling is the size of eQVzz/h, for the isotope's tabulated quadrupole moment Q (Stone, IAEA, INDC(NDS)-0833, 2021). A site's number counts its element's sites in the structure's order.", "Spin–orbit coupling is left out, which can move the gradients at and beside Ta. In our tests it moved some heavy elements' by next to nothing, and Bi's in Bi₂Se₃ by over half.", "Any hyperfine field from the 4f moments of Nd is left out.", "The remaining notes are on the crystal's structure and ground state.", "Nd is calculated as trivalent, with its 4f electrons held in the core, so their moment and levels are left out. Its PAW file is pslibrary's, regenerated with an added f projector that was set by agreement with VASP.", "The gap in r²SCAN is usually too narrow, but the 4f levels that are left out, above all Pr's and Tb's, can really lie inside a wide gap, and make the real one narrower still.", "The ground state's values with spin–orbit coupling are our DFT code's without it, plus the changes that VASP finds in r²SCAN, since our DFT code can't add it with our PAW files that hold 4f electrons in the core."], "values": {"sites": {"Cs": {"Vzz_1e21_V_per_m2": 2.05, "asymmetry": 0.0, "isotope": "133Cs", "quadrupole_coupling_size_MHz": 0.17, "highest_NQR_line_MHz": 0.036}, "Nd": {"Vzz_1e21_V_per_m2": null}, "Ta": {"Vzz_1e21_V_per_m2": -17.0, "asymmetry": 0.0, "isotope": "181Ta", "quadrupole_coupling_size_MHz": 1303, "highest_NQR_line_MHz": 279}, "O1": {"Vzz_1e21_V_per_m2": 0.036, "asymmetry": 0.0, "Vzz_axis": "along c (towards a neighbouring Ta)", "isotope": "17O", "quadrupole_coupling_size_MHz": 0.023, "highest_NQR_line_MHz": 0.007}, "O2": {"Vzz_1e21_V_per_m2": -4.81, "asymmetry": 0.0, "Vzz_axis": "along c (towards a neighbouring Ta)", "isotope": "17O", "quadrupole_coupling_size_MHz": 2.98, "highest_NQR_line_MHz": 0.893}, "O3": {"Vzz_1e21_V_per_m2": -2.82, "asymmetry": 0.57, "Vzz_axis": "along c", "isotope": "17O", "quadrupole_coupling_size_MHz": 1.74, "highest_NQR_line_MHz": 0.495}}}, "structure": {"cell": {"a": 3.882, "c": 11.376}, "sites": [["Cs", "1a", 0, 0, 0], ["Nd", "1b", 0, 0, 0.5], ["Ta", "2h", 0.5, 0.5, 0.3036], ["O", "1d", 0.5, 0.5, 0.5], ["O", "2h", 0.5, 0.5, 0.1467], ["O", "4i", 0, 0.5, 0.3417]], "relaxed_in": "r²SCAN", "starting_structure": "a calculated one from the Open Quantum Materials Database"}, "ground_state": {"method": "r²SCAN", "program": "our DFT code", "energy_above_hull_meV_per_atom": 32, "magnetic_order_without_4f_moments": "none"}, "notes_on_the_results": {"notes": ["In 10²¹ V/m², Vzz comes out as +3.3 (asymmetry 0.00) at Nd. That isn't given as a value, since the 4f electrons are frozen as a round shell, which leaves out their own gradient.", "By Löwdin's projections, O1's p orbital along the axis of Vzz holds 1.69 electrons, and the two across it 1.69 each on average; O2's p orbital along the axis of Vzz holds 1.64 electrons, and the two across it 1.58 each on average; O3's p orbital along the axis of Vzz holds 1.72 electrons, and the two across it 1.64 each on average. These counts move charge from anions to cations, so they compare only between sites with like neighbours, and to about 0.03 electron. In our tests an imbalance of under 0.2 electron followed the gradient poorly."]}, "run_times": {"this_property": ["Our DFT code, r²SCAN single point with electric field gradients (11 atoms, 256 k-points): 11 s on 4 vCPUs (AMD EPYC).", "Our DFT code, r²SCAN single point (11 atoms, 256 k-points): 17 s on 4 vCPUs (AMD EPYC).", "Together these used 1.9 vCPU-minutes."]}}